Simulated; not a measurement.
{"formula": "Fe2TiO5", "space_group": "C2/c", "property": "altermagnetism and spin splitting", "method": {"name": "r²SCAN+U (U = 2.5 eV on Fe and 1.4 eV on Ti)", "program": "dft", "known_error": "Its classing of a given order agreed with a second analysis for all 137 antiferromagnets in our tests, so it is as sure as the calculated order and structure."}, "notes": ["The remaining notes are on the crystal's structure and ground state.", "A real form can lie above another if it is made at high pressure or temperature. DFT can also misrank two forms, as r²SCAN puts rutile above anatase, and hcp Co above bcc.", "In our tests on oxides, the gap in r²SCAN with a U missed measured ones by 0.5 eV on average, and was about as often too wide as too narrow.", "r²SCAN+U can choose the wrong magnetic order, or give one to a crystal that really has none."], "structure": {"cell": {"a": 10.143, "b": 5.028, "c": 7.053, "beta": 111.07}, "sites": [["Fe", "8f", 0.1353, 0.4954, 0.2282], ["Ti", "4a", 0, 0, 0], ["O", "4e", 0, 0.8135, 0.25], ["O", "8f", 0.0824, 0.3333, 0.4505], ["O", "8f", 0.1849, 0.1523, 0.1503]], "relaxed_in": "r²SCAN+U (U = 2.5 eV on Fe and 1.4 eV on Ti)", "starting_structure": "a calculated one from the Materials Project"}, "values": {"is_altermagnet": false, "largest_spin_moment_within_a_sphere_μB": 3.84, "best_other_order_less_best_altermagnet_meV_per_magnetic_atom": -18}, "ground_state": {"method": "r²SCAN+U", "program": "dft", "energy_above_hull_meV_per_atom": 32, "magnetic_order": "antiferromagnetic"}, "notes_on_the_results": {"notes": ["In the calculated order, spins are parallel out to 2.87 Å, and opposed in all of the Fe–Fe pairs at 3.36 Å and in all at 3.40 Å. The real crystal's pattern can be another.", "It isn't an altermagnet, since a translation takes one spin's atoms to the other's, which makes the two spins' bands the same at every k-point. Of the orders that were searched, the best altermagnet lies 18 meV per Fe higher. That compares the best order of each sort on the structure and k-points of the search's rougher runs, and so leaves out what each gains by relaxing.", "The remaining notes are on the crystal's structure and ground state.", "Another structure of this formula, one from the Materials Project in space group Cmc2_1, lies 13 meV per atom below the crystal."]}}